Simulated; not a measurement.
{"material": "ZrO2 with Al on 12.5% of the cation sites and compensating vacancies on 3.12% of the O sites, as a (001) film at +2% biaxial strain", "series": ["ZrO2 with 2n Al on cation sites and n anion vacancies, in a cell of 32 formula units, as a (001) film at +2% strain: the number n changes", "Fluorite oxides with 4 Al on cation sites and 2 anion vacancies, in a cell of 32 formula units, as a (001) film at +2% strain: the host changes", "ZrO2 with 4 Al on cation sites and 2 anion vacancies, in a cell of 32 formula units, as a (001) film: the strain changes", "ZrO2 with 4 X on cation sites and 2 anion vacancies, in a cell of 32 formula units, as a (001) film at +2% strain: the element X changes"], "method": "Plane-wave PAW DFT in our DFT code, with static nuclei, in a neutral periodic cell of 32 formula units, Zr28Al4O62. Structures were searched with the learned potential PET-MAD, which also proposed the steps, and relaxed on r²SCAN+rVV10's forces at the k-point (¼, ¼, ¼). Values in r²SCAN, PBEsol and LDA are each relaxed again in that functional, on its own lattice, and HSE06's are single points on the r²SCAN+rVV10 structures. Energies, gaps and charges are taken on four k-points that include Γ, after a search for lower electronic states, which also tries spin in the main method, and in the others if the gap is narrow. A gap is between the last filled and the first empty level there, a defect's included. The smooth cutoff is centred at 570 eV, or 510 eV in HSE06. The film is a bulk cell with no surfaces, whose plane is held at this strain from the same composition's stress-free polar phase (positive is tensile). It can stretch and shear out of that plane. The polar phase's long axis is a, its polar and spacer layers alternate along b, and its polar axis is c. Space groups are those of the pure oxides. Each phase was tested for a plateau by relaxing its atoms further, towards 0.001 eV/Å, and then its cell if they moved, and any fall of over 0.5 meV per formula unit was kept. The cations are in one fixed quasi-random arrangement. Coordinations are Hoppe's effective ones, with their weighted bond lengths. PET-MAD tried each compensating vacancy or guest anion on each site in turn, separately in each stress-free phase. With several such vacancies that reaches only a few of their arrangements, so a phase's lowest one may lie several to tens of meV per formula unit under the one that is given. The search for the tetragonal phase leans against forms in which Hf and Zr lose their eighth bond, and of two searches for a sevenfold phase, one that keeps it whole is preferred to one that half collapses. Each rival phase is clamped to the same plane, in the lowest of the orientations that fit it best. The polar phase has the film's named orientation, and is listed again in its own lowest one, which is the fair match for its rivals. Lattices are in the first one's axes. The orientations that are tried follow the pure phase's shape and symmetry, so with dopants or vacancies an untried one can lie lower. The other methods keep the main one's orientations, which needn't be their lowest, as the functionals differ in how far they favour a denser one. A phase that wasn't found may last in an orientation that fits less well. Two cells' levels are lined up by the mean electrostatic potential at their O atoms. There is no vibrational, surface or interface energy.", "known_errors": ["The checks against measurements give mean differences, for r²SCAN+rVV10 unless another method is named. Our marks were set beforehand. A value's is in brackets, and changes between compositions or stresses have to be within 50% of their size, with 80% going the right way.", "The polar phase's lattice constants, against measured ones of HfO2 with Ce, Y or Zr and of ZrO2: 0.6% off on 16 values (mark 1%). This met our marks.", "The HSE06 gap, against a film of Hf0.5Zr0.5O2: 6% too high on 1 value (mark 10%). This met our marks.", "The tetragonal phase's energy over the monoclinic's at 0 K, against the heats of that change in hot HfO2 and ZrO2: 28% too high on 2 values (mark 30%); the change is 98% off. This missed our marks.", "Whether the dopants with which one lab found a high remanent polarisation (Y, La, Sr, Ba, Nd, Sm and Er) favour polar over monoclinic HfO2, at 6.25%, more than those with a low one (Al, Ga, In, Mg, Co and Ni): 42 of 42 pairs go the right way. This met our marks. The order within either group wasn't tested.", "Which way HfO2's phases move with more Y, Sr, Ba, Mg or Ce, against experiment: 5 of 6 go the right way. This met our marks. The wrong one is Mg's.", "Other dopants weren't checked, nor the effects of vacancies or strain.", "VASP's r²SCAN+rVV10 differs by 6% on 23 energies (of 36 meV per formula unit on average).", "In undoped crystals, on 33 energies (of 47 meV per formula unit on average), the differences from the RPA are 6% for r²SCAN+rVV10, 33% for r²SCAN, 13% for PBEsol, 35% for LDA and 50% for HSE06.", "A doped cell's stress-free phases are searched twice, the second time harder. So a lower form may remain.", "Another quasi-random arrangement of the dopants changed 84 energies between phases by 24% on average, and 28 meV per formula unit at most."], "doubts": ["Some of these results are doubtful; see the notes after them."], "energy_over_the_monoclinic_phase_meV_per_formula_unit": {"antipolar orthorhombic (Pbca)": {"r²SCAN+rVV10": 87.3, "r²SCAN": 108.8, "PBEsol": 97.7, "LDA": 79.5, "HSE06": 124.0, "methods_agree_on_the_sign": "yes"}, "tetragonal (P4₂/nmc)": {"r²SCAN+rVV10": 23.0, "r²SCAN": 29.5, "PBEsol": 42.3, "LDA": 24.8, "HSE06": 48.7, "methods_agree_on_the_sign": "yes"}, "best-oriented polar": {"r²SCAN+rVV10": 25.3, "LDA": 32.7, "HSE06": 45.2, "methods_agree_on_the_sign": "yes among these, but there is no value in r²SCAN and PBEsol"}}, "lowest_of_these": {"r²SCAN+rVV10": "monoclinic", "r²SCAN": "monoclinic", "PBEsol": "monoclinic", "LDA": "monoclinic", "HSE06": "monoclinic"}, "phases": {"polar orthorhombic (Pca2₁)": {"search": "PET-MAD relaxed 1 start, of which 0 kept this phase, and r²SCAN+rVV10 refined 1.", "not_found": "In r²SCAN+rVV10 it distorted past our own limits for counting it as that phase, or changed its variant. It ended 0.39 Å rms from the pure polar phase, with 9 atoms over 0.7 Å from its sites, and 42% of the way to the monoclinic phase. That end lies at +31.2 meV per formula unit from the monoclinic phase."}, "monoclinic (P2₁/c)": {"search": "PET-MAD relaxed 20 starts, of which 20 kept this phase, and r²SCAN+rVV10 refined 3.", "r²SCAN+rVV10": {"a_b_c_A": [5.348, 5.127, 5.084], "angles_deg": [88.6, 99.1, 90.0], "volume_per_cation_site_A3": 34.4, "by_element": {"Al": {"coordination": 5.3, "bond_A": 1.907, "bader_charge_e": 2.6}, "Zr": {"coordination": 6.4, "bond_A": 2.126, "bader_charge_e": 2.67}, "O": {"coordination": 3.2, "bond_A": 2.094, "bader_charge_e": -1.37}}, "mean_stress_in_the_plane_GPa": 0.7}, "r²SCAN": {"a_b_c_A": [5.372, 5.138, 5.099], "angles_deg": [88.5, 99.2, 90.0]}, "PBEsol": {"a_b_c_A": [5.329, 5.12, 5.08], "angles_deg": [88.8, 99.4, 90.0]}, "LDA": {"a_b_c_A": [5.273, 5.084, 5.04], "angles_deg": [88.9, 99.4, 90.0]}, "gap_eV": {"r²SCAN+rVV10": 4.15, "r²SCAN": 4.17, "PBEsol": 3.62, "LDA": 3.62, "HSE06": 5.25}, "lowest_sites_found": [{"what": "anion vacancy", "bonded_sites": ["Al", "Zr", "Zr", "Zr"], "nearest_dopant_A": 2.2, "nearest_vacancy_A": 5.2}, {"what": "anion vacancy", "bonded_sites": ["Al", "Zr", "Zr"], "nearest_dopant_A": 2.1, "nearest_vacancy_A": 5.2}]}, "antipolar orthorhombic (Pbca)": {"search": "PET-MAD relaxed 18 starts, of which 18 kept this phase, and r²SCAN+rVV10 refined 2.", "r²SCAN+rVV10": {"a_b_c_A": [5.348, 5.127, 4.929], "angles_deg": [90.0, 91.4, 90.0], "volume_per_cation_site_A3": 33.78, "by_element": {"Al": {"coordination": 5.0, "bond_A": 1.914, "bader_charge_e": 2.59}, "Zr": {"coordination": 6.5, "bond_A": 2.152, "bader_charge_e": 2.68}, "O": {"coordination": 3.2, "bond_A": 2.112, "bader_charge_e": -1.38}}, "mean_stress_in_the_plane_GPa": 7.8}, "r²SCAN": {"a_b_c_A": [5.372, 5.138, 4.941], "angles_deg": [89.9, 91.4, 90.0]}, "PBEsol": {"a_b_c_A": [5.329, 5.12, 4.922], "angles_deg": [89.9, 91.4, 90.0]}, "LDA": {"a_b_c_A": [5.273, 5.084, 4.886], "angles_deg": [90.0, 91.4, 90.0]}, "gap_eV": {"r²SCAN+rVV10": 3.76, "r²SCAN": 3.78, "PBEsol": 3.34, "LDA": 3.34, "HSE06": 4.88}, "lowest_sites_found": [{"what": "anion vacancy", "bonded_sites": ["Al", "Zr", "Zr"], "nearest_dopant_A": 2.2, "nearest_vacancy_A": 3.0}, {"what": "anion vacancy", "bonded_sites": ["Al", "Zr", "Zr"], "nearest_dopant_A": 2.2, "nearest_vacancy_A": 3.0}]}, "tetragonal (P4₂/nmc)": {"search": "PET-MAD relaxed 25 starts, of which 25 kept this phase, and r²SCAN+rVV10 refined 4.", "r²SCAN+rVV10": {"a_b_c_A": [5.348, 5.127, 5.007], "angles_deg": [89.1, 89.5, 90.0], "volume_per_cation_site_A3": 34.32, "by_element": {"Al": {"coordination": 4.2, "bond_A": 1.821, "bader_charge_e": 2.58}, "Zr": {"coordination": 6.2, "bond_A": 2.144, "bader_charge_e": 2.69}, "O": {"coordination": 2.9, "bond_A": 2.089, "bader_charge_e": -1.38}}, "mean_stress_in_the_plane_GPa": 7.5, "rms_shift_from_the_pure_phase_A": 0.38, "share_of_Hf_and_Zr_with_eight_bonds_of_those_that_vacancies_allow": 0.38}, "r²SCAN": {"a_b_c_A": [5.372, 5.138, 5.049], "angles_deg": [89.3, 91.5, 90.0]}, "PBEsol": {"a_b_c_A": [5.329, 5.12, 5.001], "angles_deg": [89.1, 89.4, 90.0]}, "LDA": {"a_b_c_A": [5.273, 5.084, 4.958], "angles_deg": [89.1, 89.1, 90.0]}, "gap_eV": {"r²SCAN+rVV10": 4.2, "r²SCAN": 4.22, "PBEsol": 3.74, "LDA": 3.75, "HSE06": 5.33}, "lowest_sites_found": [{"what": "anion vacancy", "bonded_sites": ["Al", "Al", "Zr", "Zr"], "nearest_dopant_A": 2.1, "nearest_vacancy_A": 3.3}, {"what": "anion vacancy", "bonded_sites": ["Al", "Zr", "Zr", "Zr"], "nearest_dopant_A": 2.1, "nearest_vacancy_A": 3.3}]}, "best-oriented polar": {"search": "PET-MAD relaxed 2 starts, of which 0 kept this phase, and r²SCAN+rVV10 refined 1.", "r²SCAN+rVV10": {"a_b_c_A": [5.348, 5.127, 4.972], "angles_deg": [89.9, 91.3, 90.0], "volume_per_cation_site_A3": 34.07, "by_element": {"Al": {"coordination": 5.2, "bond_A": 1.898, "bader_charge_e": 2.59}, "Zr": {"coordination": 6.2, "bond_A": 2.13, "bader_charge_e": 2.68}, "O": {"coordination": 3.0, "bond_A": 2.093, "bader_charge_e": -1.38}}, "mean_stress_in_the_plane_GPa": 4.5}, "LDA": {"a_b_c_A": [5.273, 5.084, 4.925], "angles_deg": [90.1, 91.5, 90.0]}, "gap_eV": {"r²SCAN+rVV10": 4.24, "LDA": 3.75, "HSE06": 5.37}}, "non-polar orthorhombic (Pbcn)": {"not_found": "It wasn't found without stress, so it wasn't tried as a film."}}, "r²SCAN+rVV10_structure_of_the_polar_start's_end": {"cell_A": [[10.695, 0.0, 0.0], [0.0, 10.254, 0.0], [0.537, 0.014, 10.012]], "fractional_positions": {"Al": "0.9931 0.9923 0.0142; 0.2086 0.5031 0.2614; 0.5351 0.4844 0.5077; 0.5066 0.6956 0.7111", "Zr": "0.0201 0.0090 0.5053; 0.9912 0.2368 0.2407; 0.9762 0.2335 0.7591; 0.0255 0.5165 0.9978; 0.0121 0.4829 0.5204; 0.9962 0.7481 0.2522; 0.9895 0.7493 0.7468; 0.2357 0.0170 0.2330; 0.2280 0.0331 0.7712; 0.2623 0.2938 0.0335; 0.2687 0.2500 0.4989; 0.2531 0.5198 0.7349; 0.2690 0.7420 0.9973; 0.2501 0.7277 0.4680; 0.4960 0.9891 0.0260; 0.5096 0.9936 0.5021; 0.4904 0.2532 0.2575; 0.4719 0.2448 0.7515; 0.5356 0.5080 0.9964; 0.4847 0.7282 0.2495; 0.7357 0.0095 0.2440; 0.7123 0.0069 0.7650; 0.7627 0.2640 0.0219; 0.7640 0.2354 0.5003; 0.7376 0.5128 0.2603; 0.7415 0.5097 0.7361; 0.7773 0.7496 0.0023; 0.7663 0.7599 0.5131", "O": "0.1431 0.1515 0.1212; 0.1118 0.1325 0.3719; 0.1301 0.1542 0.6287; 0.0617 0.0822 0.8750; 0.0961 0.3980 0.1625; 0.1833 0.4040 0.4205; 0.0764 0.4064 0.6902; 0.2002 0.4440 0.9220; 0.1525 0.6347 0.1329; 0.0869 0.6199 0.3772; 0.1450 0.6392 0.6217; 0.1133 0.6719 0.8798; 0.0892 0.8984 0.1232; 0.1669 0.8818 0.3777; 0.1052 0.8961 0.6584; 0.3885 0.1354 0.1198; 0.3593 0.1101 0.3719; 0.3782 0.0941 0.6317; 0.2980 0.1817 0.8657; 0.3386 0.3859 0.1890; 0.4421 0.3475 0.4322; 0.3234 0.3489 0.6654; 0.4382 0.3640 0.9212; 0.4159 0.6444 0.0789; 0.3213 0.6242 0.3210; 0.4053 0.5997 0.5921; 0.3648 0.6597 0.8289; 0.3473 0.8722 0.1444; 0.4142 0.8380 0.4264; 0.3212 0.9149 0.8966; 0.6375 0.1294 0.1142; 0.6103 0.1370 0.3731; 0.6314 0.1262 0.6249; 0.5487 0.1014 0.8655; 0.6020 0.3856 0.1497; 0.6855 0.3976 0.4246; 0.5775 0.3957 0.6667; 0.6957 0.4064 0.9079; 0.6526 0.6385 0.1223; 0.5707 0.5954 0.3609; 0.6435 0.6232 0.6014; 0.6077 0.6345 0.8489; 0.5766 0.8984 0.1868; 0.6759 0.9015 0.4201; 0.5493 0.8646 0.6637; 0.6608 0.8927 0.9333; 0.8926 0.1047 0.1106; 0.8598 0.1100 0.3670; 0.8859 0.1032 0.6235; 0.8073 0.1450 0.8614; 0.8387 0.3509 0.1822; 0.9369 0.3388 0.4167; 0.8396 0.3530 0.6570; 0.9474 0.3424 0.9345; 0.9041 0.6164 0.1267; 0.8372 0.6344 0.3701; 0.8939 0.6187 0.6219; 0.8680 0.6136 0.8734; 0.8340 0.8509 0.1705; 0.9320 0.8538 0.4272; 0.8209 0.8507 0.6844; 0.9279 0.8630 0.9173"}}, "notes_on_the_results": {"doubts": ["The cell that is listed as tetragonal is so only on average. It has distorted with the cell's own period, and only 38% of the Hf and Zr that could have eight bonds keep them. An undistorted tetragonal phase would lie higher.", "The cell that is listed as the best-oriented polar phase is strongly distorted, and lies 29% of the way to the monoclinic phase.", "In r²SCAN, the best-oriented polar phase distorted past our own limits for counting it as that phase. It ended 0.36 Å rms from the pure polar phase, with 5 atoms over 0.7 Å from its sites, and 43% of the way to the Pbcn phase.", "In PBEsol, the best-oriented polar phase distorted past our own limits for counting it as that phase. It ended 0.34 Å rms from the pure polar phase, with 4 atoms over 0.7 Å from its sites, and 37% of the way to the Pbcn phase."]}, "run_times": ["one phase's search with PET-MAD, and its r²SCAN+rVV10 relaxations in our DFT code, 3 runs (94 atoms): 1,793 to 3,321 s each on 4 vCPUs (AMD EPYC).", "one phase's search with PET-MAD, and its r²SCAN+rVV10 relaxations in our DFT code, 7 runs (94 atoms): 855 to 3,482 s each on 8 vCPUs (AMD EPYC).", "tighter r²SCAN+rVV10 relaxations of the phases in our DFT code, 6 runs (94 atoms): 60 to 361 s each on 8 vCPUs (AMD EPYC 9755, Intel Xeon).", "one phase's r²SCAN+rVV10 relaxations in our DFT code as a clamped film, with starts and steps from PET-MAD, 5 runs (94 atoms): 83 to 614 s each on 8 vCPUs (AMD EPYC 9755).", "r²SCAN+rVV10 single points in our DFT code, with a search for lower electronic states and Bader charges (94 atoms): 959 s on 8 vCPUs (AMD EPYC 9755).", "the phases, bands and saddle relaxed again in r²SCAN, in our DFT code, with steps from PET-MAD (94 atoms): 285 s on 8 vCPUs (AMD EPYC 9755).", "tighter r²SCAN relaxations of the phases in our DFT code (94 atoms): 180 s on 8 vCPUs (AMD EPYC 9755).", "r²SCAN single points in our DFT code, with a search for lower electronic states (94 atoms): 240 s on 8 vCPUs (AMD EPYC 9755).", "the phases, bands and saddle relaxed again in PBEsol, in our DFT code, with steps from PET-MAD (94 atoms): 207 s on 8 vCPUs (AMD EPYC 9755).", "tighter PBEsol relaxations of the phases in our DFT code (94 atoms): 158 s on 8 vCPUs (AMD EPYC 9755).", "PBEsol single points in our DFT code, with a search for lower electronic states (94 atoms): 58 s on 8 vCPUs (AMD EPYC 9755).", "the phases, bands and saddle relaxed again in LDA, in our DFT code, with steps from PET-MAD (94 atoms): 233 s on 8 vCPUs (AMD EPYC 9755).", "tighter LDA relaxations of the phases in our DFT code (94 atoms): 126 s on 8 vCPUs (AMD EPYC 9755).", "LDA single points in our DFT code, with a search for lower electronic states (94 atoms): 77 s on 8 vCPUs (AMD EPYC 9755).", "HSE06 single points in our DFT code, with a search for lower electronic states (94 atoms): 29 s on one H100."]}